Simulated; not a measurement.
{"formula": "Ba3AlSi2", "space_group": "P2_1/c", "property": "Bader charges", "method": {"name": "r²SCAN, with Bader's analysis of the density", "program": "our DFT code", "known_error": "In our tests on over 100 crystals, our DFT code's and VASP's mean charges of an element differed by 0.01 e in the median, and by about 0.3 e at most, in perchlorates, where our DFT code's match a calculation with all the electrons."}, "notes": ["Sites are numbered by element in the order of the structure's list, and are given only where an element's atoms differ by 0.05 e or more.", "A Bader charge is not an oxidation state: in a salt it's usually smaller, and in an alloy it also counts how the atoms share the space.", "Our own script averages the atoms' charges, and gives any maximum of the density on a bond between two like atoms of a non-metal or metalloid to those atoms."], "caution": "The crystal's structure or ground state is in some doubt; see the notes after the results.", "structure": {"cell": {"a": 8.921, "b": 9.969, "c": 10.446, "beta": 112.39}, "sites": [["Ba", "4e", 0.2052, 0.1916, 0.3253], ["Ba", "4e", 0.2372, 0.5373, 0.1531], ["Ba", "4e", 0.269, 0.5941, 0.5461], ["Al", "4e", 0.4188, 0.6117, 0.9134], ["Si", "4e", 0.1224, 0.6333, 0.8133], ["Si", "4e", 0.4322, 0.2127, 0.1462]], "relaxed_in": "r²SCAN", "starting_structure": "a calculated one from the Alexandria database"}, "values": {"mean_charges_e": {"Ba": 1.17, "Al": 0.8, "Si": -2.16}, "charges_of_unlike_sites_e": {"Ba1": 1.14, "Ba2": 1.16, "Ba3": 1.22, "Si1": -2.2, "Si2": -2.12}, "mean_basin_volumes_Å3": {"Ba": 32.8, "Al": 18.2, "Si": 49.0}}, "ground_state": {"method": "r²SCAN", "program": "our DFT code", "energy_above_hull_meV_per_atom": 87, "magnetic_order": "none"}, "notes_on_the_results": {"notes": ["The remaining notes are on the crystal's structure and ground state.", "In r²SCAN, a gap as narrow as this crystal's is often half the real one, or less."]}, "run_times": {"this_property": ["Our DFT code, r²SCAN single point with Bader charges (24 atoms, 48 k-points): 25 s on 16 vCPUs (Intel Xeon)."]}}